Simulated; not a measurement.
{"formula": "Fr2AgPuBr6", "space_group": "Fm-3m", "property": "magnetic ground state among collinear orders", "method": {"name": "r²SCAN+U (U = 1 eV on Pu)", "program": "dft", "known_error": "Our tests don't give its error for the magnetic order of a compound of Np or Pu, and it can choose the wrong order, or give one to a crystal that really has none."}, "notes": ["The moments are spins alone, and a site's is that within a sphere whose radius is about 0.4 of its atom's shortest bond.", "The values with spin–orbit coupling rest on a further run, with no atom moved and the spins started along c. All the others leave it out. A small change in an actinide's spin doesn't show that the coupling matters little.", "Nearly all the compounds of Fr from which the hull is built are copies of like elements' compounds, so a missing competing phase is likelier than usual.", "The moments on plutonium are the spins alone, without the orbital moment, which opposes the spin and is usually as large or larger. The real moments on plutonium, and their order, may be quite different, or they may vanish. With five 5f electrons plutonium's real moment is about 1 μB at most, and with six it is zero, so a larger spin here doesn't mean a larger real moment.", "With spin–orbit coupling a gap in r²SCAN+U is usually too narrow, so it needn't be nearer the real one than the gap without."], "caution": "Some of these results are doubtful; see the notes after them.", "structure": {"cell": {"a": 11.444}, "sites": [["Fr", "8c", 0.25, 0.25, 0.25], ["Ag", "4a", 0, 0, 0], ["Pu", "4b", 0.5, 0.5, 0.5], ["Br", "24e", 0.2494, 0, 0]], "relaxed_in": "r²SCAN+U (U = 1 eV on Pu)", "starting_structure": "a guess, made by putting other elements into another crystal's structure, with its cell estimated from like compounds, by learned potentials and a fit to DFT's volumes"}, "values": {"magnetic_order": "ferromagnetic", "kind_of_order_is_decided_in_this_method": false, "net_moment_μB_per_formula_unit": 5.0, "magnetisation_T": 0.16, "site_moments_μB": {"Pu": 4.8}, "with_spin_orbit": {"sizes_of_spin_moments_μB": {"Pu": 4.63}, "net_spin_moment_μB_per_formula_unit": 4.85}, "without_it_on_the_same_k_points": {"sizes_of_spin_moments_μB": {"Pu": 4.81}, "net_spin_moment_μB_per_formula_unit": 5.0}, "list_of_orders": [{"order": "spins opposed in half of the Pu–Pu pairs at 8.09 Å", "energy_meV_per_magnetic_atom": -0.1}, {"order": "parallel spins", "energy_meV_per_magnetic_atom": 0}, {"order": "spins opposed in all of the Pu–Pu pairs at 8.09 Å", "energy_meV_per_magnetic_atom": 0.9}]}, "ground_state": {"method": "r²SCAN+U", "program": "dft", "energy_above_hull_meV_per_atom": 0}, "notes_on_the_results": {"notes": ["By their coarse meshes of k-points, the list's energies can be several meV off.", "The magnetic order is undecided, since the lowest states are too close to rank with confidence. One of them has opposed spins and no net moment, and the values are for another. The spins lie 8.1 Å or more apart and hardly couple, so they would be paramagnetic at all but the lowest temperatures.", "This is the lowest state found from three collinear starts. The list's distances and energies, per Pu, are from rougher runs with fewer k-points, on the structure relaxed from parallel spins. With the full k-points, and relaxed only where that promised a gain, the best other state lies within 0.1 meV per Pu of it.", "An order of the f orbitals shifts atoms by up to 0.02 Å, which is averaged out in the structure that is given.", "The electrons with a U may settle in several states, and this is the lowest that a search found in this cell. The orbitals with a U have less symmetry than the starting structure, and the atoms were free to follow. A run that starts from free atoms' orbitals, with high parallel spins, ends instead in a metal. Before DFT's relaxation, which may have begun from a structure that a learned potential had relaxed, that lies 80 meV per atom above the lowest state that a search of the orbitals finds."]}}